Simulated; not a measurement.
{"formula": "Hf2TaBi", "space_group": "P4/mmm", "property": "Bader charges", "method": {"name": "r²SCAN, with Bader's analysis of the density", "program": "our DFT code", "known_error": "In our tests on over 100 crystals, our DFT code's and VASP's mean charges of an element differed by 0.01 e in the median, and by about 0.3 e at most, in perchlorates, where our DFT code's match a calculation with all the electrons."}, "notes": ["A Bader charge is not an oxidation state: in a salt it's usually smaller, and in an alloy it also counts how the atoms share the space.", "Our own script averages the atoms' charges, and gives any maximum of the density on a bond between two like atoms of a non-metal or metalloid to those atoms.", "Electrons between the atoms, as in an electride, count as an atom's unless the density has a maximum there.", "The values leave out spin–orbit coupling."], "structure": {"cell": {"a": 3.651, "c": 6.407}, "sites": [["Hf", "2g", 0, 0, 0.238], ["Ta", "1c", 0.5, 0.5, 0], ["Bi", "1d", 0.5, 0.5, 0.5]], "relaxed_in": "r²SCAN", "starting_structure": "a calculated one from the Alexandria database"}, "values": {"mean_charges_e": {"Hf": 0.86, "Ta": -0.56, "Bi": -1.15}, "mean_basin_volumes_Å3": {"Hf": 17.3, "Ta": 23.0, "Bi": 27.8}}, "ground_state": {"method": "r²SCAN", "program": "our DFT code", "energy_above_hull_meV_per_atom": 72, "magnetic_order": "none"}, "run_times": {"this_property": ["Our DFT code, r²SCAN single point with Bader charges (4 atoms, 2,366 k-points): 25 s on 4 vCPUs (AMD EPYC)."]}}